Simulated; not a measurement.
{"formula": "Sr3Mg2Pd4", "space_group": "C2/m", "property": "relaxed structure and formation energy", "method": {"name": "r²SCAN", "program": "dft", "known_error": "On alloys and other crystals with few anions or none in our tests, it missed measured formation enthalpies by 0.05 eV per atom and volumes by 1.5% on average. Its competing phases and elements may have used any of our builds. Put on one zero, their energies agreed within 0.13 meV per atom in nine of ten, but about one magnetic run in fifty ended in another state."}, "notes": ["A learned potential took the relaxation's first steps, and DFT finished it. No distortion of lower symmetry was looked for, except any that an order of spins or orbitals brings, so the crystal may be unstable against one.", "The hull is built from a list of measured and predicted phases of these elements, in the same method. Most of those were relaxed by a learned potential and then loosely by DFT, which in a few left the potential's cell as it was.", "In our tests the cohesive energies of 22 transition metals missed by 0.4 eV per atom on average, and a compound carries its elements' errors in proportion.", "The states at the Fermi level are averaged over about 0.1 eV.", "A label such as Sr1 counts that element's sites, in the structure's order.", "The formation energy is relative to fcc Sr (ferromagnetic in r²SCAN, unlike the real metal; the moments lower that metal by about 8 meV per Sr atom), hcp Mg and fcc Pd (ferromagnetic in r²SCAN, unlike the real metal; the moments lower that metal by about 10 meV per Pd atom).", "Our list of phases has no other structure of this formula, so none was compared."], "structure": {"cell": {"a": 11.125, "b": 4.459, "c": 9.077, "beta": 99.75}, "sites": [["Sr", "2a", 0, 0, 0], ["Sr", "4i", 0.3769, 0, 0.6171], ["Mg", "4i", 0.321, 0, 0.2106], ["Pd", "4i", 0.0896, 0, 0.6335], ["Pd", "4i", 0.2697, 0, 0.9099]], "relaxed_in": "r²SCAN", "before_relaxation": {"source": "a calculated one from the Alexandria database", "space_group": "C2/m", "cell": {"a": 11.162, "b": 4.5, "c": 9.137, "beta": 99.97}, "sites": [["Sr", "2a", 0, 0, 0], ["Sr", "4i", 0.3768, 0, 0.6173], ["Mg", "4i", 0.3202, 0, 0.2114], ["Pd", "4i", 0.0895, 0, 0.6338], ["Pd", "4i", 0.2711, 0, 0.91]]}}, "values": {"formation_energy_eV_per_atom": -0.593, "energy_above_hull_meV_per_atom": 25, "cohesive_energy_eV_per_atom": 3.39, "band_gap_eV": 0.0, "states_at_fermi_level_per_eV_per_atom": 0.46, "unenhanced_sommerfeld_coefficient_mJ_per_K2_per_mol_of_atoms": 1.09, "density_g_per_cm3": 5.52, "volume_Å3_per_atom": 24.65, "magnetic_order": "none", "dimensions_of_bonding": 3, "is_polar": false, "nearest_neighbours_Å": {"Mg–Pd": 2.61, "Sr–Pd": 3.09}, "neighbours": {"Sr1": "8 Pd (2 at 3.24, 4 at 3.39 and 2 at 3.63 Å), 6 Mg (4 at 3.73 and 2 at 3.75 Å) and 4 Sr at 4.16 Å", "Sr2": "6 Pd at 3.09 to 3.25 Å, 4 Mg (1 at 3.46, 1 at 3.64 and 2 at 3.66 Å) and 5 Sr (1 at 3.74, 2 at 3.93 and 2 at 4.16 Å)", "Mg": "5 Pd (2 at 2.61, 1 at 2.69 and 2 at 2.74 Å) and 7 Sr at 3.46 to 3.75 Å [distorted icosahedron]", "Pd1": "2 Mg at 2.74 Å, 2 Pd at 2.87 and 2.93 Å and 6 Sr at 3.22 to 3.63 Å", "Pd2": "3 Mg (2 at 2.61 and 1 at 2.69 Å), 3 Pd (2 at 2.84 and 1 at 2.93 Å) and 4 Sr (1 at 3.09, 1 at 3.24 and 2 at 3.39 Å)"}, "lowest_mixture_of_other_formulas": [{"formula": "Sr3Pd2", "space_group": "R-3", "share_of_atoms": 0.556, "formation_energy_eV_per_atom": -0.538, "structure_is_by_analogy": true}, {"formula": "MgPd", "space_group": "Pm-3m", "share_of_atoms": 0.444, "formation_energy_eV_per_atom": -0.717, "structure_is_from": "the Materials Project"}], "energy_above_that_mixture_meV_per_atom": 25}, "notes_on_the_results": {"notes": ["The relaxed crystal is itself among the listed phases, one from Alexandria.", "No lower state came from starting with parallel or opposed spins."]}, "run_times": {"relaxation_and_ground_state": ["The learned potential PET-MAD, first guess at the structure, which DFT may not use (9 atoms): 13 s on 4 vCPUs (Intel Xeon).", "r²SCAN single point, 2 runs (9 atoms): 9 s (160 k-points, light settings) and 15 s (50 k-points, spin-polarised) on 4 vCPUs (AMD EPYC).", "r²SCAN single point, 9 runs: from 8 s (9 atoms, 160 k-points, spin-polarised, light settings) to 15 s (9 atoms, 450 k-points) on 16 vCPUs (AMD EPYC), summing to 1.7 min.", "r²SCAN relaxation (9 atoms, 200 k-points, 5 steps): 10 s on 16 vCPUs (AMD EPYC).", "r²SCAN single point with band energies (9 atoms, 200 k-points, bands at 315 k-points): 14 s on 16 vCPUs (AMD EPYC).", "Together these used 36 vCPU-minutes."]}}